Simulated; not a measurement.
{"series": "HfO2 with 2n Al on cation sites and n W on cation sites, in a cell of 32 formula units, stress-free", "what_changes": "the number n", "about": "These values are gathered from the members' own records, and the series may have further members that aren't given here. A pair of members is compared in the methods that have both. The methods disagree on it if two put it in opposite orders, each by more than any stated margin, and it's otherwise too close to tell if one is within that margin. Signs are counted likewise. A percentage is null where the mean size is within the margin. Agreement between methods doesn't show that they're right.", "quantities": [{"quantity": "the monoclinic (P2₁/c) phase's energy over the polar phase's, in meV per formula unit", "methods_and_checks": ["DFT, from structures that the learned potential PET-MAD proposed. Each semilocal functional has its own relaxations, and any other method is a single point on those of r²SCAN+rVV10. The nearest checks against measurements follow, for r²SCAN+rVV10. The tetragonal phase's energy over the monoclinic's at 0 K, against the heats of that change in hot HfO2 and ZrO2: 28% too high on 2 values (mark 30%); the change is 98% off. This missed our marks. Whether the dopants with which one lab found a high remanent polarisation (Y, La, Sr, Ba, Nd, Sm and Er) favour polar over monoclinic HfO2, at 6.25%, more than those with a low one (Al, Ga, In, Mg, Co and Ni): 42 of 42 pairs go the right way. This met our marks. The order within either group wasn't tested. Which way HfO2's phases move with more Y, Sr, Ba, Mg or Ce, against experiment: 5 of 6 go the right way. This met our marks. The wrong one is Mg's."], "members": [{"member": "n = 0 (Hf32O64)", "r²SCAN+rVV10": -44.2, "r²SCAN": -61.7, "PBEsol": -60.8, "LDA": -49.6, "HSE06": -69.3, "RPA@r²SCAN": -45.1}, {"member": "n = 1 (Hf29Al2WO64)", "r²SCAN+rVV10": -40.8, "r²SCAN": -57.1, "PBEsol": -56.1, "LDA": -46.0, "HSE06": -65.8}, {"member": "n = 2 (Hf26Al4W2O64)", "note": "The polar phase isn't kept in r²SCAN.", "r²SCAN+rVV10": -62.7, "PBEsol": -75.5, "LDA": -66.7, "HSE06": -84.7}], "agreement": {"margin": 2.0, "all methods": {"on_each_member's_sign": {"agree": 3, "disagree": 0}, "on_each_pair's_order": {"agree": 3, "disagree": 0}}, "PBEsol against r²SCAN+rVV10": {"on_each_member's_sign": {"agree": 3, "disagree": 0}, "on_each_pair's_order": {"agree": 3, "disagree": 0}, "mean_absolute_difference_as_percent_of_the_mean_size": 30.3, "mean_absolute_difference_in_changes_between_members_as_percent_of_their_mean_size": 17.4}, "LDA against r²SCAN+rVV10": {"on_each_member's_sign": {"agree": 3, "disagree": 0}, "on_each_pair's_order": {"agree": 3, "disagree": 0}, "mean_difference": -4.87, "mean_absolute_difference_as_percent_of_the_mean_size": 9.9, "mean_absolute_difference_in_changes_between_members_as_percent_of_their_mean_size": 6.4}, "HSE06 against r²SCAN+rVV10": {"on_each_member's_sign": {"agree": 3, "disagree": 0}, "on_each_pair's_order": {"agree": 3, "disagree": 0}, "mean_difference": -24.0, "mean_absolute_difference_as_percent_of_the_mean_size": 48.8, "mean_absolute_difference_in_changes_between_members_as_percent_of_their_mean_size": 14.2}, "r²SCAN against r²SCAN+rVV10": {"on_each_member's_sign": {"agree": 2, "disagree": 0}, "on_each_pair's_order": {"agree": 1, "disagree": 0}, "mean_difference": -16.9, "mean_absolute_difference_as_percent_of_the_mean_size": 39.8, "mean_absolute_difference_in_changes_between_members_as_percent_of_their_mean_size": 35.3}}}, {"quantity": "the tetragonal (P4₂/nmc) phase's energy over the polar phase's, in meV per formula unit", "methods_and_checks": ["DFT, from structures that the learned potential PET-MAD proposed. Each semilocal functional has its own relaxations, and any other method is a single point on those of r²SCAN+rVV10. The nearest checks against measurements follow, for r²SCAN+rVV10. The tetragonal phase's energy over the monoclinic's at 0 K, against the heats of that change in hot HfO2 and ZrO2: 28% too high on 2 values (mark 30%); the change is 98% off. This missed our marks. Whether the dopants with which one lab found a high remanent polarisation (Y, La, Sr, Ba, Nd, Sm and Er) favour polar over monoclinic HfO2, at 6.25%, more than those with a low one (Al, Ga, In, Mg, Co and Ni): 42 of 42 pairs go the right way. This met our marks. The order within either group wasn't tested. Which way HfO2's phases move with more Y, Sr, Ba, Mg or Ce, against experiment: 5 of 6 go the right way. This met our marks. The wrong one is Mg's."], "members": [{"member": "n = 0 (Hf32O64)", "r²SCAN+rVV10": 81.3, "r²SCAN": 82.7, "PBEsol": 75.3, "LDA": 68.3, "HSE06": 77.2, "RPA@r²SCAN": 74.4}, {"member": "n = 1 (Hf29Al2WO64)", "note": "Its own record lists a doubt. The cell that is listed as tetragonal is so only on average. It has distorted with the cell's own period, and only 31% of the Hf and Zr that could have eight bonds keep them. An undistorted tetragonal phase would lie higher.", "r²SCAN+rVV10": 19.3, "r²SCAN": 14.1, "PBEsol": 18.4, "LDA": 19.9, "HSE06": 9.9}, {"member": "n = 2 (Hf26Al4W2O64)", "note": "The polar phase isn't kept in r²SCAN. Its own record lists a doubt. The cell that is listed as tetragonal is so only on average. It has distorted with the cell's own period, and only 50% of the Hf and Zr that could have eight bonds keep them. An undistorted tetragonal phase would lie higher.", "r²SCAN+rVV10": -39.2, "PBEsol": -35.9, "LDA": -36.8, "HSE06": -43.7}], "agreement": {"margin": 2.0, "all methods": {"on_each_member's_sign": {"agree": 3, "disagree": 0}, "on_each_pair's_order": {"agree": 3, "disagree": 0}}, "PBEsol against r²SCAN+rVV10": {"on_each_member's_sign": {"agree": 3, "disagree": 0}, "on_each_pair's_order": {"agree": 3, "disagree": 0}, "mean_difference": -1.2, "mean_absolute_difference_as_percent_of_the_mean_size": 7.3, "mean_absolute_difference_in_changes_between_members_as_percent_of_their_mean_size": 7.7}, "LDA against r²SCAN+rVV10": {"on_each_member's_sign": {"agree": 3, "disagree": 0}, "on_each_pair's_order": {"agree": 3, "disagree": 0}, "mean_difference": -3.33, "mean_absolute_difference_as_percent_of_the_mean_size": 11.4, "mean_absolute_difference_in_changes_between_members_as_percent_of_their_mean_size": 12.8}, "HSE06 against r²SCAN+rVV10": {"on_each_member's_sign": {"agree": 3, "disagree": 0}, "on_each_pair's_order": {"agree": 3, "disagree": 0}, "mean_difference": -6.0, "mean_absolute_difference_as_percent_of_the_mean_size": 12.9, "mean_absolute_difference_in_changes_between_members_as_percent_of_their_mean_size": 4.4}, "r²SCAN against r²SCAN+rVV10": {"on_each_member's_sign": {"agree": 2, "disagree": 0}, "on_each_pair's_order": {"agree": 1, "disagree": 0}, "mean_difference": -1.9, "mean_absolute_difference_as_percent_of_the_mean_size": 6.6, "mean_absolute_difference_in_changes_between_members_as_percent_of_their_mean_size": 10.6}}}, {"quantity": "the polar phase's gap, in eV", "methods_and_checks": ["DFT, from structures that the learned potential PET-MAD proposed. Each semilocal functional has its own relaxations, and any other method is a single point on those of r²SCAN+rVV10. The gap counts a defect's level. The nearest checks against measurements follow. The HSE06 gap, against a film of Hf0.5Zr0.5O2: 6% too high on 1 value (mark 10%). This met our marks."], "members": [{"member": "n = 0 (Hf32O64)", "r²SCAN+rVV10": 4.98, "r²SCAN": 4.98, "PBEsol": 4.38, "LDA": 4.37, "HSE06": 6.14, "G₀W₀@r²SCAN": 6.47}, {"member": "n = 1 (Hf29Al2WO64)", "r²SCAN+rVV10": 2.94, "r²SCAN": 2.96, "PBEsol": 2.59, "LDA": 2.57, "HSE06": 4.01}, {"member": "n = 2 (Hf26Al4W2O64)", "note": "The polar phase isn't kept in r²SCAN.", "r²SCAN+rVV10": 2.7, "PBEsol": 2.36, "LDA": 2.18, "HSE06": 3.75}], "agreement": {"margin": 0.03, "all methods": {"on_each_member's_sign": {"agree": 3, "disagree": 0}, "on_each_pair's_order": {"agree": 3, "disagree": 0}}, "PBEsol against r²SCAN+rVV10": {"on_each_member's_sign": {"agree": 3, "disagree": 0}, "on_each_pair's_order": {"agree": 3, "disagree": 0}, "mean_difference": -0.43, "mean_absolute_difference_as_percent_of_the_mean_size": 12.1, "mean_absolute_difference_in_changes_between_members_as_percent_of_their_mean_size": 11.4}, "LDA against r²SCAN+rVV10": {"on_each_member's_sign": {"agree": 3, "disagree": 0}, "on_each_pair's_order": {"agree": 3, "disagree": 0}, "mean_difference": -0.5, "mean_absolute_difference_as_percent_of_the_mean_size": 14.1, "mean_absolute_difference_in_changes_between_members_as_percent_of_their_mean_size": 10.5}, "HSE06 against r²SCAN+rVV10": {"on_each_member's_sign": {"agree": 3, "disagree": 0}, "on_each_pair's_order": {"agree": 3, "disagree": 0}, "mean_difference": 1.09, "mean_absolute_difference_as_percent_of_the_mean_size": 30.9, "mean_absolute_difference_in_changes_between_members_as_percent_of_their_mean_size": 4.8}, "r²SCAN against r²SCAN+rVV10": {"on_each_member's_sign": {"agree": 2, "disagree": 0}, "on_each_pair's_order": {"agree": 1, "disagree": 0}, "mean_difference": 0.01, "mean_absolute_difference_as_percent_of_the_mean_size": 0.3, "mean_absolute_difference_in_changes_between_members_as_percent_of_their_mean_size": 1.0}}}, {"quantity": "the barrier to uniform reversal by the tetragonal structure, in meV per formula unit", "methods_and_checks": ["DFT, from structures that the learned potential PET-MAD proposed. Each semilocal functional has its own relaxations, and any other method is a single point on those of r²SCAN+rVV10. A barrier is its top over the starting state, so it leaves out the larger climb from any lower structure on the way. Barriers have no measured values. The nearest checks against measurements follow, for r²SCAN+rVV10. The steepest slope of a uniform reversal's energy against its polarisation, on the route where it's least, against the coercive fields along c of (111) HfO2 films with Ce, Y or Zr: 7.7 times as large on 5 values (mark 50%). This missed our marks. Films switch by nuclei and moving walls."], "members": [{"member": "n = 0 (Hf32O64)", "r²SCAN+rVV10": 85.6, "r²SCAN": 84.6, "PBEsol": 79.8, "LDA": 78.9, "HSE06": 80.2, "RPA@r²SCAN": 83.9}, {"member": "n = 1 (Hf29Al2WO64)", "r²SCAN+rVV10": 46.1, "r²SCAN": 39.7, "PBEsol": 47.2, "LDA": 49.6, "HSE06": 35.9}, {"member": "n = 2 (Hf26Al4W2O64)", "note": "The polar phase isn't kept in r²SCAN. Its own record lists a doubt. In r²SCAN+rVV10 the band by the tetragonal structure passes through a structure 24 meV per formula unit below both polar states. The barrier that is given counts from the start, and the climb out of that structure is larger. The free path reaches the same state as the route by the tetragonal structure over a lower top whose rows are also in step, so that band's barrier may be only an upper bound. The rest of the free path needn't be uniform, though.", "PBEsol": 16.1, "LDA": 29.3, "HSE06": 6.0}]}, {"quantity": "the barrier to uniform reversal across the cation planes, in meV per formula unit", "methods_and_checks": ["DFT, from structures that the learned potential PET-MAD proposed. Each semilocal functional has its own relaxations, and any other method is a single point on those of r²SCAN+rVV10. A barrier is its top over the starting state, so it leaves out the larger climb from any lower structure on the way. Barriers have no measured values. The nearest checks against measurements follow, for r²SCAN+rVV10. The steepest slope of a uniform reversal's energy against its polarisation, on the route where it's least, against the coercive fields along c of (111) HfO2 films with Ce, Y or Zr: 7.7 times as large on 5 values (mark 50%). This missed our marks. Films switch by nuclei and moving walls."], "members": [{"member": "n = 0 (Hf32O64)", "r²SCAN+rVV10": 167.7, "r²SCAN": 182.0, "PBEsol": 170.5, "LDA": 166.2, "HSE06": 200.1, "RPA@r²SCAN": 180.2}, {"member": "n = 1 (Hf29Al2WO64)", "r²SCAN+rVV10": 165.9, "r²SCAN": 175.0, "PBEsol": 164.1, "LDA": 159.0, "HSE06": 195.6}, {"member": "n = 2 (Hf26Al4W2O64)", "note": "The polar phase isn't kept in r²SCAN.", "r²SCAN+rVV10": 171.3, "PBEsol": 166.0, "LDA": 151.8, "HSE06": 204.8}], "agreement": {"margin": 2.0, "all methods": {"on_each_member's_sign": {"agree": 3, "disagree": 0}, "on_each_pair's_order": {"agree": 0, "disagree": 2, "too_close_to_tell": 1}}, "PBEsol against r²SCAN+rVV10": {"on_each_member's_sign": {"agree": 3, "disagree": 0}, "on_each_pair's_order": {"agree": 0, "disagree": 1, "too_close_to_tell": 2}, "mean_difference": -1.43, "mean_absolute_difference_as_percent_of_the_mean_size": 2.0, "mean_absolute_difference_in_changes_between_members_as_percent_of_their_mean_size": 150.0}, "LDA against r²SCAN+rVV10": {"on_each_member's_sign": {"agree": 3, "disagree": 0}, "on_each_pair's_order": {"agree": 0, "disagree": 2, "too_close_to_tell": 1}, "mean_difference": -9.3, "mean_absolute_difference_as_percent_of_the_mean_size": 5.5, "mean_absolute_difference_in_changes_between_members_as_percent_of_their_mean_size": 333.3}, "HSE06 against r²SCAN+rVV10": {"on_each_member's_sign": {"agree": 3, "disagree": 0}, "on_each_pair's_order": {"agree": 2, "disagree": 0, "too_close_to_tell": 1}, "mean_difference": 31.9, "mean_absolute_difference_as_percent_of_the_mean_size": 18.9, "mean_absolute_difference_in_changes_between_members_as_percent_of_their_mean_size": 70.4}, "r²SCAN against r²SCAN+rVV10": {"on_each_member's_sign": {"agree": 2, "disagree": 0}, "on_each_pair's_order": {"agree": 0, "disagree": 0, "too_close_to_tell": 1}, "mean_difference": 11.7, "mean_absolute_difference_as_percent_of_the_mean_size": 7.0, "mean_absolute_difference_in_changes_between_members_as_percent_of_their_mean_size": null}}}, {"quantity": "the barrier on the lowest free path found, in meV per formula unit", "methods_and_checks": ["DFT, from structures that the learned potential PET-MAD proposed. Each semilocal functional has its own relaxations, and any other method is a single point on those of r²SCAN+rVV10. A barrier is its top over the starting state, so it leaves out the larger climb from any lower structure on the way. On a free path the rows of atoms needn't reverse in step, so its barrier depends on the cell's size. The main method is r²SCAN+rVV10. The other methods have only the saddle that is highest in the main one. Barriers have no measured values. The nearest checks against measurements follow, for r²SCAN+rVV10. The steepest slope of a uniform reversal's energy against its polarisation, on the route where it's least, against the coercive fields along c of (111) HfO2 films with Ce, Y or Zr: 7.7 times as large on 5 values (mark 50%). This missed our marks. Films switch by nuclei and moving walls."], "members": [{"member": "n = 0 (Hf32O64)", "r²SCAN+rVV10": 60.9, "r²SCAN": 65.4, "PBEsol": 60.0, "LDA": 59.7}, {"member": "n = 1 (Hf29Al2WO64)", "r²SCAN+rVV10": 38.9, "PBEsol": 38.2, "LDA": 42.0}, {"member": "n = 2 (Hf26Al4W2O64)", "note": "The polar phase isn't kept in r²SCAN. Its rows are in step at its top. Its own record lists a doubt. In PET-MAD the free path passes through a structure 32 meV per formula unit below both polar states. The barrier that is given counts from the start, and the climb out of that structure is larger. On the free path HSE06 has only a point at the r²SCAN+rVV10 top, and is much lower there. Its own top may lie elsewhere on that path and be higher.", "r²SCAN+rVV10": 4.0, "PBEsol": 4.2, "LDA": 5.8, "HSE06": 1.8}]}, {"quantity": "the polarisation that reverses by the tetragonal structure, in μC/cm²", "methods_and_checks": ["DFT, from structures that the learned potential PET-MAD proposed. Each semilocal functional has its own relaxations, and any other method is a single point on those of r²SCAN+rVV10. The nearest checks against measurements follow, for r²SCAN+rVV10. The polarisation by the tetragonal route, against spontaneous ones inferred from Y-doped HfO2 films: 12% off on 3 values (mark 20%). This met our marks. That polarisation, against √3 times the remanent one of (111) HfO2 films with Ce, Y or Zr: 2.1 times as large on 5 values (mark 20%); the changes are 46% off; 2 of 2 go the right way. This missed our marks. A remanent value counts only the part of a film that is polar and switches."], "members": [{"member": "n = 0 (Hf32O64)", "r²SCAN+rVV10": 53.9, "r²SCAN": 52.2, "PBEsol": 54.4, "LDA": 56.9}, {"member": "n = 1 (Hf29Al2WO64)", "r²SCAN+rVV10": 48.7, "r²SCAN": 45.5, "PBEsol": 49.3, "LDA": 52.6}, {"member": "n = 2 (Hf26Al4W2O64)", "note": "The polar phase isn't kept in r²SCAN.", "r²SCAN+rVV10": 40.0, "PBEsol": 41.3, "LDA": 48.5}], "agreement": {"margin": 0.3, "all methods": {"on_each_member's_sign": {"agree": 3, "disagree": 0}, "on_each_pair's_order": {"agree": 3, "disagree": 0}}, "PBEsol against r²SCAN+rVV10": {"on_each_member's_sign": {"agree": 3, "disagree": 0}, "on_each_pair's_order": {"agree": 3, "disagree": 0}, "mean_difference": 0.8, "mean_absolute_difference_as_percent_of_the_mean_size": 1.7, "mean_absolute_difference_in_changes_between_members_as_percent_of_their_mean_size": 5.8}, "LDA against r²SCAN+rVV10": {"on_each_member's_sign": {"agree": 3, "disagree": 0}, "on_each_pair's_order": {"agree": 3, "disagree": 0}, "mean_difference": 5.13, "mean_absolute_difference_as_percent_of_the_mean_size": 10.8, "mean_absolute_difference_in_changes_between_members_as_percent_of_their_mean_size": 39.6}, "r²SCAN against r²SCAN+rVV10": {"on_each_member's_sign": {"agree": 2, "disagree": 0}, "on_each_pair's_order": {"agree": 1, "disagree": 0}, "mean_difference": -2.45, "mean_absolute_difference_as_percent_of_the_mean_size": 4.8, "mean_absolute_difference_in_changes_between_members_as_percent_of_their_mean_size": 28.8}}}, {"quantity": "the polarisation that reverses across the cation planes, in μC/cm²", "methods_and_checks": ["DFT, from structures that the learned potential PET-MAD proposed. Each semilocal functional has its own relaxations, and any other method is a single point on those of r²SCAN+rVV10. The nearest checks against measurements follow, for r²SCAN+rVV10. The polarisation by the tetragonal route, against spontaneous ones inferred from Y-doped HfO2 films: 12% off on 3 values (mark 20%). This met our marks. That polarisation, against √3 times the remanent one of (111) HfO2 films with Ce, Y or Zr: 2.1 times as large on 5 values (mark 20%); the changes are 46% off; 2 of 2 go the right way. This missed our marks. A remanent value counts only the part of a film that is polar and switches."], "members": [{"member": "n = 0 (Hf32O64)", "r²SCAN+rVV10": 68.2, "r²SCAN": 69.3, "PBEsol": 67.7, "LDA": 67.4}, {"member": "n = 1 (Hf29Al2WO64)", "r²SCAN+rVV10": 77.0, "r²SCAN": 79.7, "PBEsol": 74.2, "LDA": 72.8}, {"member": "n = 2 (Hf26Al4W2O64)", "note": "The polar phase isn't kept in r²SCAN.", "r²SCAN+rVV10": 81.6, "PBEsol": 80.6, "LDA": 77.0}], "agreement": {"margin": 0.3, "all methods": {"on_each_member's_sign": {"agree": 3, "disagree": 0}, "on_each_pair's_order": {"agree": 3, "disagree": 0}}, "PBEsol against r²SCAN+rVV10": {"on_each_member's_sign": {"agree": 3, "disagree": 0}, "on_each_pair's_order": {"agree": 3, "disagree": 0}, "mean_difference": -1.43, "mean_absolute_difference_as_percent_of_the_mean_size": 1.9, "mean_absolute_difference_in_changes_between_members_as_percent_of_their_mean_size": 17.2}, "LDA against r²SCAN+rVV10": {"on_each_member's_sign": {"agree": 3, "disagree": 0}, "on_each_pair's_order": {"agree": 3, "disagree": 0}, "mean_difference": -3.2, "mean_absolute_difference_as_percent_of_the_mean_size": 4.2, "mean_absolute_difference_in_changes_between_members_as_percent_of_their_mean_size": 28.4}, "r²SCAN against r²SCAN+rVV10": {"on_each_member's_sign": {"agree": 2, "disagree": 0}, "on_each_pair's_order": {"agree": 1, "disagree": 0}, "mean_difference": 1.9, "mean_absolute_difference_as_percent_of_the_mean_size": 2.6, "mean_absolute_difference_in_changes_between_members_as_percent_of_their_mean_size": 18.2}}}]}